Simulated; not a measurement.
{"formula": "CdIrF6", "space_group": "R-3", "property": "magnetic ground state among collinear orders", "method": {"name": "r²SCAN", "program": "The DFT code, and the DFT code for spin–orbit coupling, in r²SCAN's locally collinear form", "known_error": "On insulators without a U in our tests, it told rightly whether a magnet has a net moment or is an antiferromagnet in 124 of 135, missed measured ordered moments by 0.4 μB on average, and gave an order to 9 of 22 that really have none. Its competing phases and elements may have used any of our builds. Put on one zero, their energies agreed within 0.13 meV per atom in nine of ten, but about one magnetic run in fifty ended in another state."}, "notes": ["The moments are spins alone, and a site's is that within a sphere whose radius is about 0.4 of its atom's shortest bond. That holds only a third to three quarters of a 4d or 5d ion's spin.", "The values with spin–orbit coupling rest on a further run, with no atom moved and the spins started along c. All the others leave it out.", "The magnetic orders were compared without spin–orbit coupling, which is strong on Ir, and can change which is lowest."], "caution": "Some of these results are doubtful; see the notes after them.", "structure": {"cell": {"a": 5.143, "c": 14.626}, "sites": [["Cd", "3a", 0, 0, 0], ["Ir", "3b", 0, 0, 0.5], ["F", "18f", -0.0081, 0.3008, 0.5784]], "relaxed_in": "r²SCAN", "starting_structure": "a calculated one, made by putting other elements into a structure from the Materials Project or the Crystallography Open Database and relaxing it with the learned potential PET-OMat"}, "values": {"magnetic_order": "ferromagnetic", "kind_of_order_is_decided_in_this_method": false, "net_moment_μB_per_formula_unit": 1.0, "magnetisation_T": 0.1, "site_moments_μB": {"Ir": 0.52, "F": 0.04}, "with_spin_orbit": {"sizes_of_spin_moments_μB": {"Ir": 0.06}, "net_spin_moment_μB_per_formula_unit": 0.12}, "without_it_on_the_same_k_points": {"sizes_of_spin_moments_μB": {"Ir": 0.52}, "net_spin_moment_μB_per_formula_unit": 1.0}, "list_of_orders": [{"order": "spins opposed in none of the Ir–Ir pairs at 5.14 Å and all at 5.71 Å", "energy_meV_per_magnetic_atom": -0.1}, {"order": "spins opposed in 2/3 of the Ir–Ir pairs at 5.14 Å and 1/3 at 5.71 Å", "energy_meV_per_magnetic_atom": -0.1}, {"order": "spins opposed in 2/3 of the Ir–Ir pairs at 5.14 Å and 2/3 at 5.71 Å", "energy_meV_per_magnetic_atom": -0.1}, {"order": "parallel spins", "energy_meV_per_magnetic_atom": 0}]}, "ground_state": {"method": "r²SCAN", "program": "The DFT code, and the DFT code for spin–orbit coupling, in r²SCAN's locally collinear form", "energy_above_hull_meV_per_atom": 0}, "notes_on_the_results": {"notes": ["By their coarse meshes of k-points, the list's energies can be several meV off.", "The lowest orders that were compared lie within 1 meV per magnetic atom of each other, so in this method the crystal would order only below about 10 K, if at all, unless other pairs of spins couple more strongly.", "The magnetic order is undecided, since the lowest states are too close to rank with confidence. One of them has opposed spins and no net moment, and the values are for another.", "No state is clearly lower than this one, of those found from five collinear starts. The list's distances and energies, per Ir, are from rougher runs with fewer k-points, on the structure relaxed from parallel spins. With the full k-points, and relaxed only where that promised a gain, the best other state lies 0.1 meV per Ir lower. That is so slight that parallel spins are shown by convention. The gap depends on the order: in r²SCAN and on the same k-points, another state, with opposed spins and no net moment, has a gap that is 0.09 eV wider. The list leaves out the state without moments, which lies at +297.", "Without a U, the gap in r²SCAN of a compound with moments on an open d shell can be several times too narrow.", "The two runs' gaps are 0.71 eV with the coupling and 0.50 eV without it, and the gap that is given adds that change to the ground state's own.", "With spin–orbit coupling, Ir's spin density can point many ways within each atom, and r²SCAN has no unique form for that. The run with it takes the locally collinear form, which follows the spin's direction at each point. The gap and Ir's spin can depend strongly on that choice, and on the code. The projected form, which is the DFT code's default and takes only the spin along one axis, tends to give narrower gaps, and the multicollinear form wider ones. None is known to be the most accurate.", "The integral of the spin density's size, whatever its direction, is 1.07 μB per formula unit with the coupling and 1.08 without it."]}}